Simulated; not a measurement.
{"formula": "EuY2F8", "space_group": "Cm", "property": "Mössbauer parameters", "of": {"nucleus": "151Eu"}, "method": {"name": "r²SCAN", "program": "dft", "known_error": "In our tests its isomer shifts missed 26 measured ones by 1.3 mm/s on average, of a range of 14."}, "notes": ["The parameters are for atoms at rest. Velocities are for the γ ray of 21.54 keV. The coupling is eQVzz, for the ground level's tabulated quadrupole moment Q of +903 mb (Stone, IAEA, INDC(NDS)-0833, 2021).", "The isomer shift is against EuF₃, from the density at the nucleus by a straight line that is fitted to the measured shifts of 26 sites. It spreads the shifts of Eu(II) about half as widely again as they are measured. For Eu(III) it has held only in oxides and a fluoride. Beside Cl and Br, r²SCAN left that ion partly divalent, and its shift 4 mm/s too low. We haven't compared this nucleus's calculated couplings with measured ones.", "Spin–orbit coupling is left out, which can move the gradients at and beside Eu. In our tests it moved some heavy elements' by next to nothing, and Bi's in Bi₂Se₃ by over half.", "The gradients are those of the magnetic state, whose order, uneven filling of the orbitals or slight distortion can give a site a gradient or an asymmetry that the structure's symmetry forbids.", "The remaining notes are on the crystal's structure and ground state.", "r²SCAN can make the volume of a compound of divalent Eu 5% too small.", "r²SCAN puts europium's filled 4f states too high, so the real gap may be much wider than r²SCAN's.", "r²SCAN can choose the wrong magnetic order, or give one to a crystal that really has none."], "caution": "The crystal's structure or ground state is in some doubt; see the notes after the results.", "values": {"sites": {"Eu": {"isomer_shift_mm_per_s": -16.3, "quadrupole_coupling_mm_per_s": 10.75, "Vzz_1e21_V_per_m2": 8.56, "asymmetry": 0.31, "Vzz_axis": "at 85° to its shortest bond (to F)"}}}, "structure": {"cell": {"a": 6.903, "b": 10.259, "c": 4.215, "beta": 101.96}, "sites": [["Eu", "2a", 0, 0, 0], ["Y", "4b", 0.0031, 0.322, 0.4538], ["F", "2a", 0.3842, 0, 0.1611], ["F", "2a", 0.6243, 0, 0.7458], ["F", "4b", 0.0002, 0.2479, 0.9513], ["F", "4b", 0.1906, 0.1358, 0.5185], ["F", "4b", 0.3123, 0.364, 0.3749]], "relaxed_in": "r²SCAN", "starting_structure": "a calculated one from the Alexandria database"}, "ground_state": {"method": "r²SCAN", "program": "dft", "energy_above_hull_meV_per_atom": 13, "magnetic_order": "ferromagnetic", "kind_of_order_is_decided_in_this_method": false}, "notes_on_the_results": {"notes": ["No hyperfine field is given, since in our tests at Eu and Gd its contact part was 3 to 8 times the whole measured field.", "The remaining notes are on the crystal's structure and ground state.", "The magnetic order is undecided, since the lowest states are too close to rank with confidence.", "The gap depends on the order: in r²SCAN and on the same k-points, another state, with opposed spins and no net moment, has a gap that is 0.05 eV wider."]}, "run_times": {"this_property": ["r²SCAN single point with electric field gradients (11 atoms, 288 k-points, spin-polarised): 79 s on 16 vCPUs (Intel Xeon)."]}}